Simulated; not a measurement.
{"formula": "AgScTe2", "space_group": "R-3m", "property": "effective masses", "method": {"name": "r²SCAN+rVV10 without spin–orbit coupling or phonons, as the bare bands' conductivity masses, averaged over each edge's carriers at 300 K", "program": "The DFT code and BoltzTraP2 26.3.1", "known_error": "In our tests against HSE06 with spin–orbit coupling, r²SCAN's mean masses were 8% off for the electrons of 12 semiconductors and 13% off for the holes of nine, which were mostly too light."}, "notes": ["A carrier's mass is the harmonic mean over directions.", "The distance to the next band is the least at one k-point, among the states within 0.1 eV of the edge.", "Spin–orbit coupling on its heavy atoms can change the masses markedly.", "Spin–orbit coupling splits a degenerate valence top, and can make the holes' density-of-states mass lighter.", "Coordinates of k are in the reciprocal axes of the conventional cell.", "The remaining notes are on the crystal's structure and ground state.", "r²SCAN+rVV10 puts Cu's and Ag's filled d levels too high, so such a compound's gap is typically 0.6 to 1.1 eV too narrow, and can close.", "With spin–orbit coupling a gap in r²SCAN+rVV10 is usually too narrow, so it needn't be nearer the real one than the gap without."], "caution": "The crystal's structure or ground state is in some doubt; see the notes after the results.", "values": {"electron_mass_mₑ": 0.8, "electron_masses_by_direction_mₑ": {"in the ab plane": 0.88, "along c": 0.68}, "electron_density_of_states_mass_mₑ": 1.8, "effective_density_of_conduction_states_at_300_K_per_cm3": 6.3e+19, "conduction_bottom_at": "zone-boundary point k = (0, 0.5, 1)", "distance_to_the_next_conduction_band_eV": 0.89, "hole_mass_mₑ": 0.25, "hole_masses_by_direction_mₑ": {"in the ab plane": 0.18, "along c": 0.74}, "hole_density_of_states_mass_mₑ": 0.54, "effective_density_of_valence_states_at_300_K_per_cm3": 1e+19, "valence_top_at": "zone-boundary point k = (0, 0, 1.5)", "distance_to_the_next_valence_band_eV": 0.0}, "structure": {"cell": {"a": 4.188, "c": 20.862}, "sites": [["Ag", "3a", 0, 0, 0], ["Sc", "3b", 0, 0, 0.5], ["Te", "6c", 0, 0, 0.2471]], "relaxed_in": "r²SCAN+rVV10", "starting_structure": "a calculated one from the Alexandria database"}, "ground_state": {"method": "r²SCAN+rVV10", "program": "dft", "energy_above_hull_meV_per_atom": 62, "magnetic_order": "none"}, "notes_on_the_results": {"notes": ["Two bands meet at the valence top, to within 5 meV.", "The remaining notes are on the crystal's structure and ground state.", "Another structure of this formula, one built by analogy with a form of AgScSe₂, in space group P-3m1, lies 58 meV per atom below the crystal."]}, "run_times": {"this_property": ["r²SCAN+rVV10 single point with band energies, 6 runs (4 atoms, 242 k-points): from 7 s (bands at 58 k-points) to 20 s (bands at 288 k-points) on 4 vCPUs (Intel Xeon), summing to 91 s.", "BoltzTraP2, band interpolation and Boltzmann transport (4 atoms, 3 bands, 803 irreducible k-points): 30 s on 4 vCPUs (AMD EPYC).", "Together these used 8.1 vCPU-minutes."]}}